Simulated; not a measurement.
{"formula": "NaIn(TeO3)2", "space_group": "Pbca", "property": "relaxed structure and ground state", "method": {"name": "r²SCAN0", "program": "dft", "in_general": "The crystal is relaxed with density functional theory in a plane-wave PAW code, using r²SCAN0, a hybrid of r²SCAN with a quarter of exact exchange, with spin. DFT starts from a learned potential's guess (PET-MAD or PET-OMat) where that lies near the starting structure, and from the starting structure too where the guess goes far. A few collinear magnetic orders are tried wherever a moment survives, and the relaxation keeps the starting symmetry unless such an order lowers it. All this is at 0 K, for perfectly ordered crystals, without zero-point energy, spin–orbit coupling, a Hubbard U or long-range dispersion forces. Here r²SCAN relaxes each crystal first and searches its magnetic orders. r²SCAN0 then relaxes it again on a coarser k-mesh, and its energy is corrected to the usual mesh by the change that r²SCAN shows between the two. In HSE06, where we tested it, that leaves an error of about 2 meV per atom in an insulator, and up to 20 in a metal. Where both functionals give a crystal no moments and a gap of over 0.15 eV, and r²SCAN shows that the coarser mesh displaces its structure, that is corrected in the same way."}, "structure": {"cell": {"a": 8.294, "b": 13.546, "c": 10.577}, "sites": [["Na", "8c", 0.1062, 0.1435, 0.2676], ["In", "8c", 0.2047, 0.0134, 0.0032], ["Te", "8c", 0.0295, 0.081, 0.7178], ["Te", "8c", 0.1536, 0.7447, 0.0173], ["O", "8c", 0.0012, 0.5146, 0.627], ["O", "8c", 0.1003, 0.7324, 0.6827], ["O", "8c", 0.1061, 0.5316, 0.134], ["O", "8c", 0.1608, 0.1683, 0.0455], ["O", "8c", 0.1819, 0.5549, 0.8319], ["O", "8c", 0.2388, 0.1387, 0.4749]], "relaxed_in": "r²SCAN0", "starting_structure": "a measured one from the Crystallography Open Database", "before_relaxation": {"space_group": "Pbca", "cell": {"a": 8.265, "b": 13.568, "c": 10.673}, "sites": [["Na", "8c", 0.1225, 0.145, 0.2648], ["In", "8c", 0.2052, 0.013, 0.0023], ["Te", "8c", 0.0307, 0.0799, 0.7187], ["Te", "8c", 0.1513, 0.7446, 0.0192], ["O", "8c", 0.0008, 0.5136, 0.6263], ["O", "8c", 0.1062, 0.7336, 0.6857], ["O", "8c", 0.1076, 0.533, 0.1338], ["O", "8c", 0.1596, 0.1678, 0.0417], ["O", "8c", 0.1824, 0.5548, 0.8313], ["O", "8c", 0.2391, 0.139, 0.4761]]}}, "values": {"volume_Å3_per_atom": 14.85, "density_g_per_cm3": 5.47, "formation_energy_eV_per_atom": -1.427, "band_gap_eV": 5.47, "least_direct_gap_eV": 5.47, "magnetic_order": "none"}, "measured": ["Measured at 298 K: a = 8.265 Å, b = 13.568 Å and c = 10.673 Å (Bae et al., Inorganic Chemistry, 2014; COD 4341254). The relaxed volume is 0.7% smaller. In the measured cell, the relaxed fractional coordinates put every atom within 0.14 Å of its measured place."], "notes_on_the_results": {"notes": ["Relaxed NaIn(TeO₃)₂: space group Pbca, 80 atoms in the primitive cell, 14.85 Å³ per atom, 5.47 g/cm³", "Neighbours: Na has 8 O at 2.42 to 3.16 Å. In has 6 O at 2.11 to 2.19 Å [InO₆ octahedron, angles 77 to 102°]. Te1 and Te2 have 3 O at 1.83 to 1.89 Å [TeO₃ trigonal pyramid]. O1 has 1 Te at 1.89 Å, 2 In at 2.17 and 2.19 Å and 1 Na at 2.75 Å. O2 has 1 Te at 1.83 Å and 2 Na at 2.46 and 3.09 Å. O3 has 1 Te at 1.88 Å, 1 In at 2.11 Å (Te–O–In 118°) and 2 Na at 2.55 and 3.16 Å. O4 and O6 have 1 Te at 1.87 to 1.88 Å, 1 In at 2.13 to 2.18 Å and 1 Na at 2.42 to 2.45 Å. O5 has 1 Te at 1.86 Å, 1 In at 2.12 Å (Te–O–In 135°) and 1 Na at 2.84 Å. The shortest Na–Te distance is 3.25 Å, Na–In 3.40 Å and In–In 3.42 Å.", "Formation energy: −1.427 eV per atom, from bcc Na (space group Im-3m), tetragonal In (space group I4/mmm), trigonal Te (space group P3_121) and O₂ molecules.", "Magnetism: no moments.", "r²SCAN had relaxed the crystal to 15.12 Å³ per atom.", "Band gap (r²SCAN0): 5.47 eV, direct, at Γ. On this structure r²SCAN's gap is 3.68 eV, and direct."]}, "run_times": {"this_calculation": ["The learned potential PET-MAD, first guess at the structure, which DFT may not use (80 atoms): 17 s on 4 vCPUs (AMD EPYC).", "r²SCAN single point, 3 runs (80 atoms): from 23 s to 50 s (both of those: 36 k-points) on 16 vCPUs, summing to 2.0 min.", "r²SCAN single point (80 atoms, 4 k-points): 2.0 min on 4 vCPUs (Intel Xeon).", "r²SCAN relaxation (80 atoms, 12 k-points, 8 steps): 39 s on 16 vCPUs (AMD EPYC).", "r²SCAN0 relaxation (80 atoms, 4 k-points, 7 steps): 4.1 min on 32 vCPUs (Intel Xeon).", "r²SCAN single point with band energies, 2 runs (80 atoms, 12 k-points): 29 s (bands at 5 k-points) and 64 s (bands at 52 k-points) on 16 vCPUs.", "r²SCAN0 single point (80 atoms, 4 k-points): 37 s on 32 vCPUs (AMD EPYC).", "Together these used 3.8 vCPU-hours."]}}